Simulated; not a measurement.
{"formula": "K2Mg3SiAs4", "space_group": "C222", "property": "band gap", "method": {"name": "HSE06, without phonons or spin–orbit coupling, but for the values that name the coupling", "program": "dft", "known_error": "In our tests on 150 semiconductors to which it gave 1 to 4 eV, HSE06 missed the measured gap by 0.3 eV on average, and was up to about 1 eV too narrow in ionic ones."}, "notes": ["HSE06's band edges were sought on its k-mesh, at points where the ground state's bands lie at or near their edges, and where its own levels pointed to a narrower gap. So a place that symmetry doesn't fix is usually taken from those bands, and is only rough.", "Coordinates of k are in the reciprocal axes of the conventional cell."], "values": {"band_gap_eV": 1.59, "gap_type": "indirect", "valence_top_at": "near k = (0, 0, 0.4)", "conduction_bottom_at": "near k = (0.5, 0, 0.5)", "least_direct_gap_eV": 2.01, "least_direct_gap_at": "near k = (0.5, 0, 0.5)", "band_gap_with_spin_orbit_eV": 1.57}, "structure": {"cell": {"a": 6.022, "b": 14.05, "c": 6.024}, "sites": [["K", "4k", 0.25, 0.25, 0.2589], ["Mg", "2a", 0, 0, 0], ["Mg", "2b", 0, 0.5, 0], ["Mg", "2c", 0.5, 0, 0.5], ["Si", "2d", 0, 0, 0.5], ["As", "8l", 0.2265, 0.1055, 0.7269]], "relaxed_in": "r²SCAN+rVV10", "starting_structure": "a calculated one, made by putting other elements into a structure from the Materials Project or the Crystallography Open Database and relaxing it with the learned potential PET-OMat"}, "ground_state": {"method": "r²SCAN+rVV10", "program": "dft", "energy_above_hull_meV_per_atom": 10, "band_gap_eV": 1.26, "magnetic_order": "none"}, "notes_on_the_results": {"notes": ["The gap with spin–orbit coupling is HSE06's, less the 0.02 eV that the coupling takes from the gap in r²SCAN on this structure."]}, "run_times": {"this_property": ["HSE06 single point with band energies (10 atoms, 72 k-points, bands at 7 k-points): 52 s on 16 vCPUs (Intel Xeon).", "r²SCAN single point, 2 runs (10 atoms): 16 s (36 k-points) and 27 s (144 k-points) on 4 vCPUs (Intel Xeon).", "r²SCAN single point with band energies, 2 runs (10 atoms, 36 k-points): 16 s (bands at 42 k-points) and 40 s (bands at 64 k-points) on 4 vCPUs (Intel Xeon).", "r²SCAN+SOC single point with band energies (10 atoms, 36 k-points, with a search for the band edges over many further k-points): 59 s on 16 vCPUs (Intel Xeon).", "Together these used 36 vCPU-minutes.", "Of these, the runs added for a study of the band edges with spin–orbit coupling (methods run: r²SCAN, r²SCAN+SOC) used 22 vCPU-minutes.", "A calculation may also rest on runs that weren't added for it."]}}